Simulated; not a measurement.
{"material": "amorphous GeO₂", "defect": "C in place of O", "method": "These results are calculated by density functional theory, in the hybrid HSE06 unless a key names another functional. The film is modelled by 6 periodic cells, with no surface, which were chosen from 11 for a low energy and a wide gap. First the learned potential PET-MAD-S 1.6 quenched them from the melt at about 60 K/ps, with springs to keep hot anions from pairing. r²SCAN then aged each by keeping whichever of over 100 local disturbances lowered it, and r²SCAN+rVV10 relaxed it to zero stress. Plain r²SCAN then relaxed its atoms once more. Each site is a random O atom of a cell. The film only relaxes about the defect, and isn't melted or annealed with it, so an impurity that was there during growth may be bonded otherwise. Our plane-wave PAW DFT code relaxed each charge at fixed volume and spin, first in r²SCAN (500 eV) from distorted starts and from the neighbouring charges' structures, and then in HSE06 (450 eV) from the best of those, at the k-point (¼, ¼, ¼), with Γ too for the band edges. Spin–orbit coupling and zero-point motion are left out. Charged cells have Kumagai and Oba's correction, and vertical levels that of Gake et al., both in our own code, with the film's dielectric constants from perturbation theory in r²SCAN, at Γ in one to three of its cells. A carrier that is trapped away from the defect gets a point charge of its own, even in a neutral cell. Where such a neutral has one pair and no spin, the defect's point charge is shifted by the dipole of the ions' moves. With a distant carrier the correction is rough, and can be off by more than the error stated below.", "known_error": "In our tests, mostly on vacancies, H and main-group guests in oxides and nitrides, a site's thermodynamic level in HSE06 moved by 0.05 eV in VASP at the same structures (root mean square), by 0.2 in a cell four times as large, and by 0.2 with 60% more starts, which moved a mean of six sites by 0.1. Most hardly moved, and a few by 1 eV or more. Those starts moved HSE06's vertical levels by 0.4 eV, and formation energies in both HSE06 and r²SCAN by 0.2, apart from two sites in Si₃N₄. Where we compared them, HSE06's gaps of such cells lay from about 1.5 eV under measured ones (SiO₂ and AlN) to about 1 over (Nb₂O₅), so whether a level near an edge is in a real film's gap isn't settled.", "check_against_measurements": "In HSE06, eleven vertical levels in amorphous oxides were 0.9 eV from measured absorption, photoemission and detrapping energies (root mean square), which misses our bar of 0.6, though an absorption also has the attraction that these leave out. The error in a change was 1.2 eV, against 2.1 for predicting none. HSE06's thermodynamic levels in two silicate glasses failed against redox potentials in melts: under 80% of pairs were in order, and changes were worse than predicting none. A melt compensates each charge and these cells don't, and the errors follow the defect's charge, by about 1 eV for each unit.", "definitions": "A level is the Fermi level at which two relaxed charges are equal in energy, whatever barrier lies between them. A vertical level keeps the atoms of its first charge, and has no attraction between electron and hole. Each method's edges are its own highest filled and lowest empty levels of the same cell with nothing added. They can be tail states, and they and the film's own traps can lie on the miscoordinated atoms that a fast quench leaves. U is the level at which a charge gains an electron less that at which it loses one. It is given only at sites where every carrier is on or beside the defect, so its mean needn't be the difference of the mean levels. A carrier counts as spread if under about half of it lies in a sphere of 15 atoms' volume. So small a cell can't hold a shallow, hydrogen-like state. A state with no unpaired electron is spin-restricted. Some vertical levels' final states were also tried with two unpaired electrons, of parallel or opposed spins, and the lowest that is on or beside the defect counts. Each method has its own state of each charge, which is the lowest that it found before any correction, except that one with a spread carrier has to be 0.7 eV lower to count, and one with a carrier trapped elsewhere 0.5 eV. Charges that weren't tried can be lower, as the film itself can trap further carriers. A bond is any contact within 0.45 Å of the covalent radii's sum that no third atom bridges at over 80°. But two cations, or two anions, that have two N or O neighbours in common count as bonded only if they share a filled orbital near the gap. Formation energies have the Fermi level at the method's own valence edge, and exchange atoms with graphite and O₂ molecules. They leave out what the glass itself gained, where undoing the defect shows a gain.", "charges_tried": ["+2", "+1", "0", "−1", "−2"], "sites": 6, "levels": [{"charges": "+2/+1", "above_valence_edge_in_hse06_ev": null, "below_conduction_edge_in_hse06_ev": null, "above_valence_edge_by_site_in_hse06_ev": [2.8, null, 2.69, null, 3.02, 2.62], "above_valence_edge_where_all_carriers_are_on_or_beside_the_defect_in_hse06_ev": {"mean": 2.84, "standard_deviation": 0.17, "sites": 3}, "above_valence_edge_in_r2scan_ev": null, "notes_on_hse06": ["At 1 of the 6 sites there is no value, as our model of point charges can't reliably place the carriers of charge +2 and +1.", "At 1 of the 6 sites there is no value, as our model of point charges can't reliably place the carriers of charge +1.", "At 1 of the 6 sites a carrier lies mainly on the film's atoms beyond the defect's first neighbours at charge +2, in a trap that the film has anyway or that the defect made."]}, {"charges": "+1/0", "above_valence_edge_in_hse06_ev": null, "below_conduction_edge_in_hse06_ev": null, "above_valence_edge_by_site_in_hse06_ev": [3.19, null, 4.81, null, 2.56, 4.2], "above_valence_edge_where_all_carriers_are_on_or_beside_the_defect_in_hse06_ev": {"mean": 4.5, "standard_deviation": 0.43, "sites": 2}, "above_valence_edge_in_r2scan_ev": null, "notes_on_hse06": ["At 2 of the 6 sites a carrier lies mainly on the film's atoms beyond the defect's first neighbours at charge 0, in a trap that the film has anyway or that the defect made.", "At 1 of the 6 sites there is no value, as our model of point charges can't reliably place the carriers of charge +1.", "At 1 of the 6 sites there is no value, as our model of point charges can't reliably place the carriers of charge +1 and 0.", "At 1 of the 6 sites the spin changes on the atoms beside the C, and hardly on the C itself."]}, {"charges": "0/−1", "above_valence_edge_in_hse06_ev": null, "below_conduction_edge_in_hse06_ev": null, "above_valence_edge_by_site_in_hse06_ev": [4.79, 4.88, 4.0, null, 5.04, 3.14], "above_valence_edge_where_all_carriers_are_on_or_beside_the_defect_in_hse06_ev": {"mean": 3.57, "standard_deviation": 0.61, "sites": 2}, "above_valence_edge_in_r2scan_ev": null, "notes_on_hse06": ["At 3 of the 6 sites a carrier lies mainly on the film's atoms beyond the defect's first neighbours at charge 0, in a trap that the film has anyway or that the defect made.", "At 1 of the 6 sites there is no value, as our model of point charges can't reliably place the carriers of charge 0 and −1."]}, {"charges": "−1/−2", "above_valence_edge_in_hse06_ev": null, "below_conduction_edge_in_hse06_ev": null, "above_valence_edge_by_site_in_hse06_ev": [5.2, 4.78, 5.53, null, 4.93, 4.61], "above_valence_edge_where_all_carriers_are_on_or_beside_the_defect_in_hse06_ev": {"mean": 4.88, "standard_deviation": 0.25, "sites": 4}, "above_valence_edge_in_r2scan_ev": null, "notes_on_hse06": ["At 1 of the 6 sites it lies above the conduction edge, so charge −2 is at best metastable.", "At 1 of the 6 sites a carrier lies mainly on the film's atoms beyond the defect's first neighbours at charge −2, in a trap that the film has anyway or that the defect made.", "At 1 of the 6 sites there is no value, as our model of point charges can't reliably place the carriers of charge −1 and −2."]}, {"charges": "+2/0", "above_valence_edge_in_hse06_ev": null, "below_conduction_edge_in_hse06_ev": null, "above_valence_edge_by_site_in_hse06_ev": [3.0, null, 3.75, null, 2.79, 3.41], "above_valence_edge_where_all_carriers_are_on_or_beside_the_defect_in_hse06_ev": {"mean": 3.75, "sites": 1}, "above_valence_edge_in_r2scan_ev": null, "notes_on_hse06": ["At 2 of the 6 sites a carrier lies mainly on the film's atoms beyond the defect's first neighbours at charge 0, in a trap that the film has anyway or that the defect made.", "At 1 of the 6 sites there is no value, as our model of point charges can't reliably place the carriers of charge +2.", "At 1 of the 6 sites there is no value, as our model of point charges can't reliably place the carriers of charge 0.", "At 1 of the 6 sites a carrier lies mainly on the film's atoms beyond the defect's first neighbours at charge +2, in a trap that the film has anyway or that the defect made."]}, {"charges": "+1/−1", "above_valence_edge_in_hse06_ev": null, "below_conduction_edge_in_hse06_ev": null, "above_valence_edge_by_site_in_hse06_ev": [3.99, null, 4.41, null, 3.8, 3.67], "above_valence_edge_in_r2scan_ev": null, "notes_on_hse06": ["At 1 of the 6 sites there is no value, as our model of point charges can't reliably place the carriers of charge +1.", "At 1 of the 6 sites there is no value, as our model of point charges can't reliably place the carriers of charge +1 and −1.", "At 1 of the 6 sites neither charge is the lowest anywhere in the gap."]}, {"charges": "0/−2", "above_valence_edge_in_hse06_ev": null, "below_conduction_edge_in_hse06_ev": null, "above_valence_edge_by_site_in_hse06_ev": [4.99, 4.83, 4.77, null, 4.98, 3.88], "above_valence_edge_where_all_carriers_are_on_or_beside_the_defect_in_hse06_ev": {"mean": 3.88, "sites": 1}, "above_valence_edge_in_r2scan_ev": null, "notes_on_hse06": ["At 3 of the 6 sites a carrier lies mainly on the film's atoms beyond the defect's first neighbours at charge 0, in a trap that the film has anyway or that the defect made.", "At 1 of the 6 sites neither charge is the lowest anywhere in the gap.", "At 1 of the 6 sites a carrier lies mainly on the film's atoms beyond the defect's first neighbours at charge −2, in a trap that the film has anyway or that the defect made.", "At 1 of the 6 sites there is no value, as our model of point charges can't reliably place the carriers of charge 0 and −2."]}], "vertical_levels": [{"from_charge": "+2", "to_charge": "+1", "above_valence_edge_in_hse06_ev": {"mean": 4.26, "standard_deviation": 0.16, "sites": 2}, "below_conduction_edge_in_hse06_ev": {"mean": 1.02, "standard_deviation": 0.02, "sites": 2}, "above_valence_edge_by_site_in_hse06_ev": [4.38, null, 4.15, null, null, null], "notes_on_hse06": ["At 4 of the 6 sites there is no value, as a carrier lay away from the defect, the orbital nearest the gap wasn't the defect's, the changed state wasn't found on it, a calculation failed, or a relaxed state is in doubt. Any mean leaves such sites out."]}, {"from_charge": "+1", "to_charge": "+2", "above_valence_edge_in_hse06_ev": {"mean": 1.1, "standard_deviation": 0.43, "sites": 4}, "below_conduction_edge_in_hse06_ev": {"mean": 4.13, "standard_deviation": 0.54, "sites": 4}, "above_valence_edge_by_site_in_hse06_ev": [0.52, null, 1.26, null, 1.09, 1.53], "notes_on_hse06": ["At 2 of the 6 sites there is no value, as a carrier lay away from the defect, the orbital nearest the gap wasn't the defect's, the changed state wasn't found on it, a calculation failed, or a relaxed state is in doubt. Any mean leaves such sites out."]}, {"from_charge": "+1", "to_charge": "0", "above_valence_edge_in_hse06_ev": {"mean": 5.1, "standard_deviation": 0.36, "sites": 3}, "below_conduction_edge_in_hse06_ev": {"mean": 0.15, "standard_deviation": 0.32, "sites": 3}, "above_valence_edge_by_site_in_hse06_ev": [5.34, null, null, null, 4.69, 5.27], "notes_on_hse06": ["At 3 of the 6 sites there is no value, as a carrier lay away from the defect, the orbital nearest the gap wasn't the defect's, the changed state wasn't found on it, a calculation failed, or a relaxed state is in doubt. Any mean leaves such sites out.", "At 1 of the 6 sites it lies within the conduction band."]}, {"from_charge": "0", "to_charge": "+1", "above_valence_edge_in_hse06_ev": {"mean": 2.58, "standard_deviation": 1.2, "sites": 2}, "below_conduction_edge_in_hse06_ev": {"mean": 2.57, "standard_deviation": 1.21, "sites": 2}, "above_valence_edge_by_site_in_hse06_ev": [null, null, 3.44, null, null, 1.73], "notes_on_hse06": ["At 4 of the 6 sites there is no value, as a carrier lay away from the defect, the orbital nearest the gap wasn't the defect's, the changed state wasn't found on it, a calculation failed, or a relaxed state is in doubt. Any mean leaves such sites out."]}, {"from_charge": "0", "to_charge": "−1", "above_valence_edge_in_hse06_ev": {"mean": 4.93, "sites": 1}, "below_conduction_edge_in_hse06_ev": {"mean": 0.23, "sites": 1}, "above_valence_edge_by_site_in_hse06_ev": [null, null, null, null, null, 4.93], "notes_on_hse06": ["At 5 of the 6 sites there is no value, as a carrier lay away from the defect, the orbital nearest the gap wasn't the defect's, the changed state wasn't found on it, a calculation failed, or a relaxed state is in doubt. Any mean leaves such sites out."]}, {"from_charge": "−1", "to_charge": "0", "above_valence_edge_in_hse06_ev": {"mean": 1.77, "standard_deviation": 0.92, "sites": 5}, "below_conduction_edge_in_hse06_ev": {"mean": 3.48, "standard_deviation": 0.83, "sites": 5}, "above_valence_edge_by_site_in_hse06_ev": [3.36, 1.3, 1.68, null, 1.43, 1.06], "notes_on_hse06": ["At 1 of the 6 sites there is no value, as a carrier lay away from the defect, the orbital nearest the gap wasn't the defect's, the changed state wasn't found on it, a calculation failed, or a relaxed state is in doubt. Any mean leaves such sites out."]}, {"from_charge": "−1", "to_charge": "−2", "above_valence_edge_in_hse06_ev": {"mean": 6.1, "standard_deviation": 0.18, "sites": 4}, "below_conduction_edge_in_hse06_ev": {"mean": -0.9, "standard_deviation": 0.2, "sites": 4}, "above_valence_edge_by_site_in_hse06_ev": [null, 6.08, 6.32, null, 6.1, 5.89], "notes_on_hse06": ["At 2 of the 6 sites there is no value, as a carrier lay away from the defect, the orbital nearest the gap wasn't the defect's, the changed state wasn't found on it, a calculation failed, or a relaxed state is in doubt. Any mean leaves such sites out.", "At 4 of the 6 sites it lies within the conduction band."]}, {"from_charge": "−2", "to_charge": "−1", "above_valence_edge_in_hse06_ev": {"mean": 3.18, "standard_deviation": 0.4, "sites": 4}, "below_conduction_edge_in_hse06_ev": {"mean": 2.09, "standard_deviation": 0.44, "sites": 4}, "above_valence_edge_by_site_in_hse06_ev": [3.14, 2.91, null, null, 3.76, 2.91], "notes_on_hse06": ["At 2 of the 6 sites there is no value, as a carrier lay away from the defect, the orbital nearest the gap wasn't the defect's, the changed state wasn't found on it, a calculation failed, or a relaxed state is in doubt. Any mean leaves such sites out."]}], "u_by_charge_in_hse06_ev": {"+1": {"mean": 2.12, "sites": 1}, "0": {"mean": -0.93, "standard_deviation": 0.18, "sites": 2}, "−1": {"mean": 1.47, "sites": 1}}, "states_in_hse06": [{"charge": "+2", "sites_by_where_its_carriers_lie": {"on or beside the defect": 3, "some trapped elsewhere in the film": 3}, "sites_where_it_is_the_lowest_of_the_charges_tried_somewhere_in_the_gap": 4, "sites_where_the_lowest_charge_is_unknown_as_one_has_no_energy": 2, "sites_by_unpaired_electrons": {"0": 6}, "sites_with_a_new_bond_between_anions": {"C–O": 6}, "the_guests_spin_and_bonds_are_of": "the 3 of these sites with no carrier elsewhere", "bonds_of_the_added_C": {"Ge": {"mean_number": 1.7, "mean_length_angstrom": 1.99}, "O": {"mean_number": 1.3, "mean_length_angstrom": 1.25}}, "formation_energy_in_r2scan_ev": {"mean": 1.72, "standard_deviation": 0.34, "sites": 6}}, {"charge": "+1", "sites_by_where_its_carriers_lie": {"on or beside the defect": 4, "some trapped elsewhere in the film": 2}, "sites_where_it_is_the_lowest_of_the_charges_tried_somewhere_in_the_gap": 3, "sites_where_the_lowest_charge_is_unknown_as_one_has_no_energy": 2, "sites_by_unpaired_electrons": {"1": 6}, "sites_by_element_with_most_spin": {"C": 3, "Ge": 2, "O": 1}, "sites_with_a_new_bond_between_anions": {"C–O": 6}, "the_guests_spin_and_bonds_are_of": "the 4 of these sites with no carrier elsewhere", "spin_on_the_added_C_where_the_state_has_unpaired_electrons": {"mean": 0.54, "standard_deviation": 0.26, "sites": 4}, "bonds_of_the_added_C": {"Ge": {"mean_number": 1.8, "mean_length_angstrom": 1.95}, "O": {"mean_number": 1.5, "mean_length_angstrom": 1.37}}, "formation_energy_in_r2scan_ev": null}, {"charge": "0", "sites_by_where_its_carriers_lie": {"some trapped elsewhere in the film": 4, "on or beside the defect": 2}, "sites_where_it_is_the_lowest_of_the_charges_tried_somewhere_in_the_gap": 2, "sites_where_the_lowest_charge_is_unknown_as_one_has_no_energy": 2, "sites_by_unpaired_electrons": {"0": 5, "2": 1}, "sites_by_element_with_most_spin": {"C": 1}, "sites_with_a_new_bond_between_anions": {"C–O": 6}, "the_guests_spin_and_bonds_are_of": "the 2 of these sites with no carrier elsewhere", "spin_on_the_added_C_where_the_state_has_unpaired_electrons": {"mean": 0.69, "sites": 1}, "bonds_of_the_added_C": {"Ge": {"mean_number": 2.0, "mean_length_angstrom": 1.9}, "O": {"mean_number": 1.0, "mean_length_angstrom": 1.4}}, "formation_energy_in_r2scan_ev": null}, {"charge": "−1", "sites_by_where_its_carriers_lie": {"on or beside the defect": 5, "some trapped elsewhere in the film": 1}, "sites_where_it_is_the_lowest_of_the_charges_tried_somewhere_in_the_gap": 3, "sites_where_the_lowest_charge_is_unknown_as_one_has_no_energy": 2, "sites_by_unpaired_electrons": {"1": 6}, "sites_by_element_with_most_spin": {"C": 5, "Ge": 1}, "sites_with_a_new_bond_between_anions": {"C–O": 2}, "the_guests_spin_and_bonds_are_of": "the 5 of these sites with no carrier elsewhere", "spin_on_the_added_C_where_the_state_has_unpaired_electrons": {"mean": 0.8, "standard_deviation": 0.12, "sites": 5}, "bonds_of_the_added_C": {"Ge": {"mean_number": 2.8, "mean_length_angstrom": 1.97}, "O": {"mean_number": 0.2, "mean_length_angstrom": 1.31}}, "formation_energy_in_r2scan_ev": null}, {"charge": "−2", "sites_by_where_its_carriers_lie": {"on or beside the defect": 4, "some trapped elsewhere in the film": 2}, "sites_where_it_is_the_lowest_of_the_charges_tried_somewhere_in_the_gap": 3, "sites_where_the_lowest_charge_is_unknown_as_one_has_no_energy": 2, "sites_by_unpaired_electrons": {"0": 6}, "sites_with_a_new_bond_between_anions": {"C–O": 1}, "the_guests_spin_and_bonds_are_of": "the 4 of these sites with no carrier elsewhere", "bonds_of_the_added_C": {"Ge": {"mean_number": 3.2, "mean_length_angstrom": 1.91}}, "formation_energy_in_r2scan_ev": null}], "film": {"cells": 6, "atoms_in_a_cell": {"Ge": 36, "O": 72}, "atoms_of_all_its_cells_by_number_of_bonds_in_r2scan": {"Ge": {"4": 215, "5": 1}, "O": {"2": 431, "3": 1}}, "density_in_r2scan_rvv10_g_per_cm3": 3.62, "static_dielectric_constant_in_r2scan": 5.36, "electronic_dielectric_constant_in_r2scan": 2.6, "gap_in_hse06_ev": 5.22, "gap_in_r2scan_ev": 3.94, "cells_found_to_trap_one_hole_stably_with_nothing_added_in_hse06": "6 of 6", "level_of_that_hole_above_valence_edge_in_hse06_ev": {"mean": 0.5, "standard_deviation": 0.11, "sites": 6}, "cells_found_to_trap_one_electron_stably_with_nothing_added_in_hse06": "1 of 6"}, "run_times": ["a batch of r²SCAN relaxations in our DFT code, 177 runs (108 atoms): 17 to 1,737 s each on 16 vCPUs (AMD EPYC).", "a batch of r²SCAN single points in our DFT code, 6 runs (108 atoms): 11 to 20 s each on 16 vCPUs (AMD EPYC).", "a batch of HSE06 relaxations in our DFT code, 48 runs (2 to 108 atoms): 22 to 1,452 s each on 16 vCPUs (AMD EPYC).", "a batch of HSE06 single points in our DFT code, 11 runs (108 atoms): 38 to 1,535 s each on 16 vCPUs (AMD EPYC).", "a further HSE06 single point in our DFT code, 3 runs (108 atoms): 641 to 2,040 s each on 8 vCPUs (Intel Xeon)."]}